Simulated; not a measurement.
{"material": "amorphous SiO₂/largely crystalline HfO₂ with an oxide layer of 50% Ga and 50% Sc, at 3.6×10¹⁴ cations/cm²", "family": "thinner and thicker dipole layers between amorphous silica and largely crystalline hafnia", "design": {"dopant": "Sc", "codopant": "Ga", "share": 50, "cations": 4}, "added_cations_1e14_per_cm2": {"Ga": 1.81, "Sc": 1.81}, "method": "Learned potentials made this structure. NEP89 quenched the two films, and PET-MAD relaxed them, and then, with every mass set to 25 u, melted the middle of the stack at 5000 K, held it at 3200 K for 4.5 ps, cooled it to 1400 K in 9 ps and then to 100 K, and relaxed it. r²SCAN at 500 eV (PAW, Γ point, dipole correction) then relaxed it for up to 12 steps, towards 0.12 eV/Å. Atoms tagged 0 stayed where the potentials put them, and those tagged 2 moved as one body. The undoped stacks' and crystalline oxides' values were calculated beforehand in the DFT code, with the same PAW files. A threshold shift is the vacuum step of a blank, which is the same stack with a layer of HfO₂, less this stack's. The blank's layer has as many cations as this one. What HSE06 adds to the blank is taken from a blank with eight. No cell was tested for whether bonds still join the silica to the hafnia.", "check_against_measurements": "At this dose the method failed its check. With La, Al and Y, mean shifts from the blank were 0.165 V off, where predicting no shift gives 0.166, though the three came out in the measured order. From the stack with no layer, which wasn't the check's zero, they were 0.05 V off. The measured values were interpolated or scaled from other doses, and the other elements and quantities are unchecked at this one. No measured shift was compared for Ga. Measured with Sc alone, in other stacks: −0.05 V for a whole film of its oxide, with fixed charge taken out (Adachi et al., ECS Transactions 11(4), 157, 2007).", "limits": "There is no silicon channel, gate metal or fixed charge, and the layer was put at the interface by hand. The potentials have no explicit long-range electrostatics. PET-MAD's energies favour large dipoles more than r²SCAN's do, so it probably exaggerates differences between layers. The slab's free faces can set its gap. The melt's height is fixed by an assumed volume for each oxide, which the added thickness mostly repeats.", "note": "This is one small glass. Its step scatters from glass to glass by 0.6 to 1.2 V, depending on the layer, so only the mean of many is a prediction. A state's shares are as the DFT code divides it among the atoms, and another division would give other shares.", "zero_of_the_shifts": "The blank only adds HfO₂ to HfO₂, which should shift nothing, yet its vacuum step lies 0.21 ± 0.05 V from that of the stack with no layer, for an unknown cause. So the zero of these shifts is unsure by about that much, and those from the blank were mostly more negative than the measured ones. This layer's mean shift is negative from the blank and positive from the stack with no layer, so the calculation doesn't show which way it moves a threshold.", "threshold_shift_of_all_cells_V": {"mean": -0.055, "standard_error": 0.077, "cells": 127, "mean_from_the_stack_with_no_layer": 0.153}, "r2SCAN": {"vacuum_step_hafnia_less_silica_eV": -1.655, "slab_gap_eV": 4.191, "highest_filled_state_shares": {"Si": 0.0, "O": 0.95, "Hf": 0.05, "Sc": 0.0, "Ga": 0.0}, "lowest_empty_state_shares": {"Si": 0.0, "O": 0.39, "Hf": 0.6, "Sc": 0.0, "Ga": 0.0}, "threshold_shift_V": 1.053, "largest_force_left_eV_per_angstrom": 0.079, "dopants": {"Ga": {"effective_coordination_number": 4.31, "oxygen_bond_angstrom": 1.889, "share_of_its_oxygens_on_Si": 0.44, "share_of_its_oxygens_on_Hf": 0.78}, "Sc": {"effective_coordination_number": 5.08, "oxygen_bond_angstrom": 2.089, "share_of_its_oxygens_on_Si": 0.44, "share_of_its_oxygens_on_Hf": 0.78}}, "Si_O_Si_bridges": 40, "oxygens_on_one_Si": 16, "O_O_bonds": 0}, "structure_from_the_learned_potentials": {"cell_angstrom": [10.5, 10.5, 28.0], "elements": "Si Si O O O O O Si O O Si O O O Si O O O Si O O Si Si O O O O Si O O O O Si O Si O Si O Si O O O O O Si O Si Si Si O O Si Si O O O O O O Si O O O O O Si O Si Si O Si O O O O Hf O Hf Hf Hf O O O O O O Hf Hf Hf O O O Hf Hf Hf O O O O O Hf O O O O Hf Hf O O Hf O Hf O O O Hf Hf O O O Hf Hf O O Hf O Hf Hf O Hf O Hf O O O O O O O O O O O O Sc O O O Ga O Ga O Sc O", "tags": "0001110101000000110010010001101100011110110111111000000001011011000101102221221221121121121221121121222211112222121212121211112221221111111122221111111111", "positions_angstrom": [[7.484, 8.54, 6.4], [7.099, 0.85, 6.389], [1.597, 6.34, 6.058], [0.061, 9.558, 15.177], [6.598, 3.214, 12.23], [4.324, 1.343, 13.983], [4.735, 9.194, 9.067], [2.464, 10.281, 11.274], [6.748, 2.186, 5.522], [9.232, 1.406, 14.108], [2.865, 2.581, 6.525], [6.34, 3.605, 7.633], [8.898, 7.745, 6.447], [1.711, 3.65, 6.088], [1.023, 4.974, 6.7], [5.766, 0.5, 7.288], [3.12, 5.262, 12.588], [5.187, 5.446, 14.33], [5.43, 6.338, 6.164], [4.28, 2.982, 5.885], [7.771, 2.747, 9.917], [6.027, 9.98, 8.539], [9.657, 0.68, 8.219], [7.789, 8.929, 14.27], [5.428, 6.012, 7.779], [2.886, 7.628, 8.015], [1.308, 4.886, 8.302], [3.545, 5.351, 14.174], [1.127, 5.506, 10.852], [9.919, 5.189, 6.508], [6.788, 0.088, 9.844], [7.915, 8.859, 11.462], [6.574, 5.019, 8.416], [10.076, 2.051, 9.013], [5.82, 3.424, 6.092], [9.917, 3.075, 11.459], [4.523, 10.275, 13.629], [2.413, 10.293, 16.279], [2.152, 4.43, 11.6], [6.456, 7.503, 5.734], [3.055, 1.068, 10.447], [9.568, 4.661, 9.539], [7.07, 8.876, 7.948], [2.923, 6.713, 14.78], [6.408, 3.3, 10.598], [6.322, 4.824, 10.004], [7.032, 8.852, 12.816], [1.023, 0.279, 15.523], [8.208, 10.205, 10.562], [3.097, 2.569, 8.125], [2.08, 8.963, 5.929], [1.762, 10.338, 6.759], [2.645, 7.499, 6.41], [8.332, 1.097, 7.409], [2.472, 10.2, 8.203], [7.482, 9.965, 5.589], [10.321, 6.966, 8.458], [2.491, 8.909, 10.394], [4.007, 6.961, 5.721], [0.371, 5.613, 9.388], [3.395, 9.9, 12.547], [2.395, 1.121, 6.004], [9.329, 10.085, 9.39], [5.147, 2.464, 10.014], [0.201, 0.15, 7.089], [9.241, 6.435, 7.337], [7.943, 5.784, 8.028], [9.338, 3.128, 9.976], [3.154, 8.936, 8.937], [8.63, 0.778, 11.712], [3.546, 2.427, 9.692], [5.884, 4.93, 5.436], [5.528, 4.176, 20.547], [5.53, 7.677, 20.541], [8.056, 0.683, 20.742], [8.81, 9.035, 16.118], [8.053, 7.681, 20.738], [4.271, 0.676, 22.125], [8.989, 2.562, 15.782], [9.521, 4.179, 22.137], [2.801, 7.673, 20.732], [9.456, 2.652, 18.458], [9.555, 7.13, 16.468], [0.281, 0.689, 20.543], [6.022, 7.643, 12.954], [6.968, 8.227, 16.679], [4.273, 4.174, 22.13], [5.791, 7.76, 18.286], [0.037, 1.62, 12.587], [5.561, 2.428, 22.504], [10.489, 4.131, 16.434], [0.277, 4.177, 20.554], [9.522, 7.68, 22.125], [6.065, 7.303, 14.964], [7.852, 4.321, 18.502], [3.122, 2.422, 22.559], [4.751, 1.185, 17.537], [9.498, 5.475, 18.555], [0.313, 9.431, 22.488], [4.584, 9.161, 14.824], [1.69, 9.427, 21.02], [0.279, 7.675, 20.543], [2.805, 0.68, 20.734], [3.123, 9.424, 22.546], [9.633, 9.281, 18.036], [6.543, 0.792, 18.105], [3.119, 0.261, 18.159], [6.914, 2.528, 18.936], [8.372, 5.934, 22.558], [9.525, 0.68, 22.128], [5.532, 0.687, 20.545], [1.686, 2.427, 21.033], [3.1, 3.967, 14.901], [5.561, 9.428, 22.492], [7.044, 2.462, 14.86], [6.938, 5.929, 21.03], [10.316, 0.7, 18.512], [8.053, 4.18, 20.75], [1.596, 2.19, 18.796], [3.123, 5.929, 22.556], [0.106, 7.313, 18.306], [6.94, 9.431, 21.029], [6.735, 9.472, 18.937], [8.102, 0.632, 16.81], [3.169, 8.116, 16.17], [4.067, 9.023, 18.055], [4.27, 7.674, 22.12], [1.685, 5.924, 21.032], [8.374, 9.43, 22.556], [0.572, 4.034, 18.344], [0.312, 5.931, 22.504], [6.937, 2.43, 21.035], [1.592, 7.679, 17.152], [0.967, 0.136, 11.713], [1.462, 9.857, 18.912], [7.804, 4.185, 16.583], [1.47, 5.783, 18.912], [7.632, 6.145, 14.819], [6.756, 5.999, 18.859], [9.043, 4.086, 14.351], [8.374, 2.429, 22.564], [5.561, 5.928, 22.497], [0.313, 2.426, 22.507], [2.802, 4.176, 20.747], [6.963, 4.324, 14.11], [1.726, 3.091, 12.543], [2.956, 3.748, 10.389], [4.786, 6.985, 16.669], [9.182, 5.445, 15.703], [6.074, 10.276, 12.905], [2.865, 2.448, 13.993], [0.242, 1.263, 16.572], [7.308, 1.474, 13.205], [1.44, 1.25, 14.277]]}, "structure_after_r2SCAN": {"cell_angstrom": [10.5, 10.5, 28.0], "elements": "Si Si O O O O O Si O O Si O O O Si O O O Si O O Si Si O O O O Si O O O O Si O Si O Si O Si O O O O O Si O Si Si Si O O Si Si O O O O O O Si O O O O O Si O Si Si O Si O O O O Hf O Hf Hf Hf O O O O O O Hf Hf Hf O O O Hf Hf Hf O O O O O Hf O O O O Hf Hf O O Hf O Hf O O O Hf Hf O O O Hf Hf O O Hf O Hf Hf O Hf O Hf O O O O O O O O O O O O Sc O O O Ga O Ga O Sc O", "tags": "0001110101000000110010010001101100011110110111111000000001011011000101102221221221121121121221121121222211112222121212121211112221221111111122221111111111", "positions_angstrom": [[7.484, 8.54, 6.4], [7.099, 0.85, 6.389], [1.597, 6.34, 6.058], [-0.185, 9.785, 15.094], [6.528, 3.302, 12.221], [4.155, 1.557, 13.952], [4.735, 9.194, 9.067], [2.368, 10.35, 11.238], [6.748, 2.186, 5.522], [9.119, 1.644, 14.082], [2.865, 2.581, 6.525], [6.34, 3.605, 7.633], [8.898, 7.745, 6.447], [1.711, 3.65, 6.088], [1.023, 4.974, 6.7], [5.766, 0.5, 7.288], [3.033, 5.37, 12.544], [4.979, 5.604, 14.34], [5.43, 6.338, 6.164], [4.28, 2.982, 5.885], [7.729, 2.772, 9.904], [6.027, 9.98, 8.539], [9.657, 0.68, 8.219], [7.583, 9.204, 14.167], [5.428, 6.012, 7.779], [2.886, 7.628, 8.015], [1.308, 4.886, 8.302], [3.344, 5.536, 14.142], [1.069, 5.58, 10.824], [9.919, 5.189, 6.508], [6.767, 0.161, 9.806], [7.758, 8.938, 11.436], [6.574, 5.019, 8.416], [10.076, 2.051, 9.013], [5.82, 3.424, 6.092], [9.837, 3.145, 11.438], [4.367, 10.495, 13.597], [2.163, 10.489, 16.222], [2.093, 4.511, 11.555], [6.456, 7.503, 5.734], [2.99, 1.129, 10.434], [9.556, 4.654, 9.475], [7.07, 8.876, 7.948], [2.761, 6.956, 14.651], [6.373, 3.342, 10.589], [6.306, 4.862, 10.0], [6.807, 9.039, 12.739], [0.792, 0.48, 15.46], [8.161, 10.257, 10.55], [3.097, 2.569, 8.125], [2.08, 8.963, 5.929], [1.762, 10.338, 6.759], [2.645, 7.499, 6.41], [8.332, 1.097, 7.409], [2.472, 10.2, 8.203], [7.482, 9.965, 5.589], [10.321, 6.966, 8.458], [2.475, 8.958, 10.392], [4.007, 6.961, 5.721], [0.347, 5.62, 9.359], [3.234, 10.035, 12.566], [2.395, 1.121, 6.004], [9.304, 10.098, 9.401], [5.106, 2.507, 10.032], [0.201, 0.15, 7.089], [9.241, 6.435, 7.337], [7.943, 5.784, 8.028], [9.301, 3.141, 9.941], [3.154, 8.936, 8.937], [8.572, 0.822, 11.711], [3.511, 2.478, 9.696], [5.884, 4.93, 5.436], [5.116, 4.425, 20.403], [5.118, 7.925, 20.397], [7.643, 0.932, 20.597], [8.535, 9.255, 16.001], [7.64, 7.93, 20.594], [3.859, 0.925, 21.98], [8.788, 2.809, 15.742], [9.109, 4.428, 21.992], [2.389, 7.922, 20.588], [9.105, 2.924, 18.186], [9.295, 7.368, 16.314], [-0.131, 0.938, 20.399], [5.75, 7.873, 12.897], [6.702, 8.43, 16.571], [3.861, 4.423, 21.986], [5.48, 8.002, 18.169], [-0.062, 1.684, 12.546], [5.149, 2.677, 22.36], [10.229, 4.434, 16.306], [-0.135, 4.425, 20.409], [9.109, 7.928, 21.981], [5.784, 7.489, 14.887], [7.52, 4.58, 18.339], [2.71, 2.671, 22.415], [4.417, 1.4, 17.388], [9.164, 5.727, 18.423], [-0.099, 9.68, 22.343], [4.434, 9.412, 14.82], [1.278, 9.676, 20.876], [-0.133, 7.924, 20.399], [2.393, 0.928, 20.59], [2.71, 9.673, 22.401], [9.312, 9.467, 17.94], [6.221, 1.05, 17.942], [2.82, 0.487, 18.118], [6.564, 2.779, 18.784], [7.96, 6.183, 22.414], [9.113, 0.929, 21.984], [5.12, 0.935, 20.401], [1.273, 2.675, 20.889], [2.839, 4.186, 14.894], [5.149, 9.676, 22.348], [6.874, 2.585, 14.845], [6.525, 6.178, 20.886], [9.927, 0.92, 18.36], [7.641, 4.428, 20.606], [1.217, 2.459, 18.71], [2.711, 6.178, 22.412], [-0.199, 7.556, 18.153], [6.528, 9.68, 20.884], [6.38, 9.748, 18.796], [7.916, 0.849, 16.796], [2.905, 8.362, 16.075], [3.739, 9.244, 17.994], [3.858, 7.923, 21.976], [1.273, 6.172, 20.888], [7.962, 9.679, 22.412], [0.257, 4.294, 18.221], [-0.1, 6.18, 22.36], [6.525, 2.679, 20.891], [1.311, 7.902, 17.012], [0.862, 0.21, 11.64], [1.099, 10.104, 18.772], [7.498, 4.465, 16.418], [1.139, 6.032, 18.782], [7.396, 6.396, 14.653], [6.406, 6.231, 18.73], [8.793, 4.295, 14.245], [7.961, 2.678, 22.42], [5.149, 6.177, 22.352], [-0.099, 2.675, 22.363], [2.39, 4.424, 20.603], [6.748, 4.476, 14.102], [1.623, 3.201, 12.492], [2.925, 3.817, 10.372], [4.491, 7.212, 16.598], [8.943, 5.708, 15.515], [5.887, 10.489, 12.814], [2.697, 2.648, 13.978], [0.028, 1.492, 16.49], [7.24, 1.601, 13.195], [1.292, 1.415, 14.226]]}, "run_times": ["melt and quench of 2 cells with the learned potential PET-MAD, 64 runs (154 atoms): 1,962 to 5,348 s each on 4 vCPUs (AMD EPYC, Intel Xeon).", "r²SCAN relaxation, 128 runs (154 atoms): 89 to 797 s each on 16 vCPUs (AMD EPYC, Intel Xeon).", "HSE06 single point, 4 runs (154 atoms): 390 to 873 s each on 16 vCPUs (AMD EPYC, Intel Xeon)."]}